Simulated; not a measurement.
{"formula": "Ag2ZnIn", "space_group": "P4mm", "property": "Bader charges", "method": {"name": "r²SCAN, with Bader's analysis of the density", "program": "our DFT code", "known_error": "In our tests on over 100 crystals, our DFT code's and VASP's mean charges of an element differed by 0.01 e in the median, and by about 0.3 e at most, in perchlorates, where our DFT code's match a calculation with all the electrons."}, "notes": ["A Bader charge is not an oxidation state: in a salt it's usually smaller, and in an alloy it also counts how the atoms share the space.", "Our own script averages the atoms' charges, and gives any maximum of the density on a bond between two like atoms of a non-metal or metalloid to those atoms.", "Electrons between the atoms, as in an electride, count as an atom's unless the density has a maximum there."], "values": {"mean_charges_e": {"Ag": -0.22, "Zn": 0.16, "In": 0.27}, "mean_basin_volumes_Å3": {"Ag": 18.7, "Zn": 15.2, "In": 20.0}}, "structure": {"cell": {"a": 3.506, "c": 5.904}, "sites": [["Ag", "1a", 0, 0, 0], ["Ag", "1b", 0.5, 0.5, 0.2555], ["Zn", "1a", 0, 0, 0.4623], ["In", "1b", 0.5, 0.5, 0.7438]], "relaxed_in": "r²SCAN", "starting_structure": "a calculated one from the Alexandria database"}, "ground_state": {"method": "r²SCAN", "program": "our DFT code", "energy_above_hull_meV_per_atom": 59, "magnetic_order": "none"}, "run_times": {"this_property": ["Our DFT code, r²SCAN single point with Bader charges (4 atoms, 2,904 k-points): 39 s on 4 vCPUs (Intel Xeon)."]}}